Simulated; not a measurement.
{"formula": "CaHfV2O8", "space_group": "I-4m2", "property": "piezoelectric response", "method": {"name": "r²SCAN, from the Berry phases and stresses of strained cells, the Born charges and the vibrations at Γ, at 0 K", "program": "dft", "known_error": "In our tests of r²SCAN on three crystals like wurtzite, d₃₃ was 2 to 20% from the measured one, and a soft crystal's coefficients, or those whose electrons' and atoms' parts largely cancel, can be much further off."}, "notes": ["The coefficients are the independent ones of one domain, in Voigt's notation, with x along a and y in the plane of a and b. e is for a held strain, and d for a free crystal. Both change sign in the inverted crystal.", "The values leave out spin–orbit coupling.", "The remaining notes are on the crystal's structure and ground state.", "In our tests on thirteen oxides of pentavalent V, the gap in r²SCAN was from 13% narrower than the measured one to 30% wider, and more often wider."], "structure": {"cell": {"a": 6.985, "c": 6.128}, "sites": [["Ca", "2a", 0, 0, 0], ["Hf", "2c", 0, 0.5, 0.25], ["V", "2b", 0, 0, 0.5], ["V", "2d", 0, 0.5, 0.75], ["O", "8i", 0.1978, 0, 0.6646], ["O", "8i", 0.3219, 0, 0.06]], "relaxed_in": "r²SCAN", "starting_structure": "a calculated one from the Alexandria database"}, "values": {"largest_longitudinal_e_C_per_m2": 0.07, "largest_longitudinal_d_pC_per_N": 0.3, "largest_shear_d_pC_per_N": 2.0, "size_of_hydrostatic_d_pC_per_N": 0.0, "largest_longitudinal_g_mV_m_per_N": 2.1, "largest_thickness_coupling_k2_percent": 0.0, "largest_shear_thickness_coupling_k2_percent": 0.1, "largest_clamped_film_e31f_C_per_m2": 0.22, "largest_harvesting_figure_GPa": 0.26, "e_C_per_m2": {"e15": 0.01, "e31": -0.22}, "d_pC_per_N": {"d15": 0.3, "d31": -1.0}, "elastic_constants_GPa": {"C11": 274, "C12": 56.1, "C13": 94.2, "C33": 357, "C44": 49.4, "C66": 23.7}}, "ground_state": {"method": "r²SCAN", "program": "dft", "energy_above_hull_meV_per_atom": 5, "magnetic_order": "none"}, "notes_on_the_results": {"notes": ["The longitudinal e is largest in size along (x, y, z) = (0.82, 0.00, 0.58), at −0.07 C/m². Of that, +0.03 comes from the electrons with the atoms held, and −0.10 from the atoms' shifts, to which the vibration at 150 cm⁻¹ (54% Hf, 18% O and 18% Ca, by kinetic energy) gives −0.31.", "A plate's most nearly longitudinal thickness vibration has a coupling k² of under 0.1%, however the plate is cut. A shear thickness vibration's k² is up to 0.1%, with the normal along (x, y, z) = (0.48, 0.48, 0.73). Its motion is along (x, y, z) = (0.71, −0.71, 0.00), with an e of 0.10 C/m² in size and a stiffness at zero field of 77.5 GPa. The static permittivity along that normal is 16.4.", "In a film that its substrate holds in the plane, the transverse coefficient e₃₁,f, which is the charge on its faces for a stretch in the plane, is up to 0.22 C/m² in size, with the film's normal along c. With that normal, e₃₁,f is −0.22 C/m² for a stretch along (x, y, z) = (1.00, 0.00, 0.00), against +0.22 for one across that. Of the −0.22, +0.10 comes from the electrons with the atoms held, and −0.32 from the atoms' shifts, to which the vibration at 150 cm⁻¹ (54% Hf, 18% O and 18% Ca, by kinetic energy) gives −0.80. The harvesting figure e₃₁,f²/ε is up to 0.26 GPa, with the normal along c, where the film's relative permittivity is 20.5.", "In size, the largest longitudinal d is 0.3 pC/N, along (x, y, z) = (0.82, 0.00, 0.58). The largest voltage coefficient g of a plate with electrodes on its faces, which is d over the free crystal's permittivity, both along its normal, is 2.1 mV m/N, along (x, y, z) = (0.86, 0.00, 0.50). The largest shear coefficient of any cut is 2.0 pC/N in size, with the field along c, and the shear in the plane normal to the field. The crystal isn't polar, so an equal pressure on all sides gives no polarisation."]}, "run_times": {"this_property": ["r²SCAN DFPT Γ-point phonons, permittivity and Born charges with their ground state (12 atoms, 5×5×5 k-mesh, further k-points of its own for the field's response): 34 s on 16 vCPUs (Intel Xeon).", "r²SCAN single point with Berry-phase polarisation, 5 runs (12 atoms, 5×5×5 k-mesh): 18 to 41 s each on 4 vCPUs (Intel Xeon), summing to 2.2 min.", "Together these used 18 vCPU-minutes."]}}